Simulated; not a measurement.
{"formula": "Ba2SrMoO6", "space_group": "I4/m", "property": "elastic stiffness", "method": {"name": "r²SCAN, from the stresses under small strains with the atoms relaxed, at 0 K", "program": "dft", "known_error": "In our tests of r²SCAN on semiconductors and insulators without moments, the bulk modulus was typically 6% from the measured one (167 crystals), and the shear modulus 4%, mostly too high (57)."}, "notes": ["The remaining notes are on the crystal's structure and ground state.", "The gap in r²SCAN is typically 20 to 30% too narrow, by our tests."], "caution": "Some of these results are doubtful; see the notes after them.", "values": {"bulk_modulus_GPa": null, "shear_modulus_GPa": null, "young_modulus_GPa": null, "poisson_ratio": null, "elastically_stable": null, "elastic_constants_GPa": null, "density_g_per_cm3": 5.85}, "structure": {"cell": {"a": 6.016, "c": 8.695}, "sites": [["Ba", "4d", 0, 0.5, 0.25], ["Sr", "2a", 0, 0, 0], ["Mo", "2b", 0, 0, 0.5], ["O", "4e", 0, 0, 0.2779], ["O", "8h", 0.2266, 0.3344, 0]], "relaxed_in": "r²SCAN", "starting_structure": "a calculated one from the Open Quantum Materials Database"}, "ground_state": {"method": "r²SCAN", "program": "dft", "energy_above_hull_meV_per_atom": 0, "magnetic_order": "none"}, "notes_on_the_results": {"notes": ["A strain of about 1% moves atoms by up to 0.22 Å, too far for the stresses to be taken as linear in it, so there are no reliable elastic constants. The crystal is very soft along that motion, or unstable. Atoms of the site O1, counting that element's sites in the structure's order, move furthest, one of them roughly along [1−10], under the strain ε₃ = −1%, ε₄ = −1.5%, ε₆ = −1.5% (x along a and y in the plane of a and b).", "A linear fit to the stresses all the same gives, in GPa, C₁₁ = 165, C₁₂ = 83.9, C₁₃ = 76.8, C₃₃ = 217, C₄₄ = −9.1, C₆₆ = 76.3, C₁₆ = −13.9 (atoms relaxed under strains of about 1%, x along a and y in the plane of a and b). By those the crystal would be mechanically unstable, but such a fit can't show that it is. These numbers may be far off, and don't count as results."]}, "run_times": {"this_property": ["r²SCAN relaxation in a fixed cell for the elastic constants, 4 runs (10 atoms, 5×5×5 k-mesh): from 10 s (4 steps) to 16 s (6 steps) on 16 vCPUs (AMD EPYC), summing to 49 s."]}}